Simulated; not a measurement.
{"formula": "NaTl2PS4", "space_group": "I-42m", "property": "orbital make-up of the electronic states", "method": {"name": "r²SCAN+rVV10, with Löwdin's projections of the states", "program": "our DFT code", "known_error": "In our tests on 61 crystals, our DFT code and VASP agreed within 0.05 eV on a centre and 1 point on a share nine times in ten, but another choice of orbitals often changes a share by 10 to 60% of itself, and typically moves a centre by 0.1 eV, or by 0.3 for an early metal's d and 0.7 for a metal's p."}, "notes": ["Our DFT code projects the states on free atoms' orbitals, made orthogonal by Löwdin's method, and our own script averages over energy, so counts and shares are approximate.", "A shell's centre is the mean energy of the middle 80% of its filled states, over all its element's atoms, and its marks are the means around their 10% and 90% points. Its count includes its share of the bonds, so a formally empty shell has one too.", "Energies are from the valence-band top, and states are counted down to −17 eV. A shell may have gaps between its marks, so its centre is a mean and needn't be a level. Weight in a distant band can pull a mark far out, and the centre too.", "The shares of the highest filled and the lowest empty state are means over any states that are degenerate with them. Those within 0.3 eV can differ, since a flatter band nearby can outweigh that state.", "The rest of the states lies in shells that aren't named, such as most elements' outer s, or in no orbital, as between the atoms. Most metals' empty p shells aren't projected on, so their neighbours' counts and shares take in part of that weight.", "These states are calculated without spin–orbit coupling, which would split Tl 6p.", "The remaining notes are on the crystal's structure and ground state.", "The gap in r²SCAN+rVV10 is typically 20 to 30% too narrow, by our tests.", "With spin–orbit coupling a gap in r²SCAN+rVV10 is usually too narrow, so it needn't be nearer the real one than the gap without."], "structure": {"cell": {"a": 7.629, "c": 6.797}, "sites": [["Na", "2a", 0, 0, 0], ["Tl", "4c", 0, 0.5, 0], ["P", "2b", 0, 0, 0.5], ["S", "8i", 0.1547, 0.1547, 0.3223]], "relaxed_in": "r²SCAN+rVV10", "starting_structure": "a calculated one, made by putting other elements into a structure from the Materials Project or the Crystallography Open Database and relaxing it with the learned potential PET-OMat"}, "values": {"filled_shells": {"Tl 6s": {"electrons_per_atom": 1.8, "centre_eV": -4.04, "lower_mark_eV": -6.1, "upper_mark_eV": -0.6}, "Tl 6p": {"electrons_per_atom": 1.0, "centre_eV": null, "lower_mark_eV": null, "upper_mark_eV": -1.1}, "P 3p": {"electrons_per_atom": 2.8, "centre_eV": null, "lower_mark_eV": null, "upper_mark_eV": -4.3}, "S 3p": {"electrons_per_atom": 4.6, "centre_eV": -2.22, "lower_mark_eV": -5.7, "upper_mark_eV": -0.6}}, "shares_within_0.3_eV_of_the_valence_band_top_percent": {"S 3p": 72, "Tl 6s": 24, "the rest": 3}, "shares_within_0.3_eV_of_the_conduction_band_bottom_percent": {"Tl 6p": 69, "S 3p": 11, "P 3p": 4, "Tl 6s": 1, "the rest": 15}, "shares_of_the_highest_filled_state_percent": {"S 3p": 70, "Tl 6s": 27, "the rest": 3}, "shares_of_the_lowest_empty_state_percent": {"Tl 6p": 74, "S 3p": 8, "P 3p": 2, "the rest": 16}}, "ground_state": {"method": "r²SCAN+rVV10", "program": "our DFT code", "energy_above_hull_meV_per_atom": 30, "magnetic_order": "none"}, "notes_on_the_results": {"notes": ["Part of Tl 6p lies far down, among the s bands, which pull its lower mark down to −12.7 eV, and can pull its centre too, which comes out at −4.12 eV, so neither is given as a value.", "Part of P 3p lies far down, among the s bands, which pull its lower mark down to −12.7 eV, and can pull its centre too, which comes out at −7.47 eV, so neither is given as a value.", "The remaining notes are on the crystal's structure and ground state.", "The crystal's relaxation began in space group P-42_1c with 16 atoms in the primitive cell, and ended within 0.03 Å of the higher symmetry of space group I-42m."]}, "run_times": {"this_property": ["Our DFT code, r²SCAN+rVV10 single point with density of states (8 atoms, 5×5×5 k-mesh, 11×11×11 k-mesh for the density of states): 23 s on 16 vCPUs (Intel Xeon)."]}}